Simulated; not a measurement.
{"material": "amorphous SiO₂/largely crystalline HfO₂ with an oxide layer of 75% Ba and 25% Po", "family": "dipole layers between amorphous silica and largely crystalline hafnia", "design": {"dopant": "Ba", "codopant": "Po", "share": 25}, "added_cations_1e14_per_cm2": {"Ba": 5.44, "Po": 1.81}, "method": "Learned potentials made this structure. NEP89 quenched the two films, and PET-MAD relaxed them, and then, with every mass set to 25 u, melted the middle of the stack at 5000 K, held it at 3200 K for 4.5 ps, cooled it to 1400 K in 9 ps and then to 100 K, and relaxed it. r²SCAN at 500 eV (PAW, Γ point, dipole correction) then relaxed it for up to 12 steps, towards 0.12 eV/Å. Atoms tagged 0 stayed where the potentials put them, and those tagged 2 moved as one body. The undoped stacks' and crystalline oxides' values were calculated beforehand in the DFT code, with the same PAW files. A threshold shift is the vacuum step of a blank, which is the same stack with a layer of HfO₂, less this stack's.", "check_against_measurements": "This method missed its check: for six elements, differences between mean shifts were 0.32 V off, where 0.25 was allowed and predicting no change gives 0.44. That supports a large change's direction, and not its size. The other quantities are unchecked. No measured shift was compared for Ba. No measured shift was compared for Po.", "limits": "There is no silicon channel, gate metal or fixed charge, and the layer was put at the interface by hand. The potentials have no explicit long-range electrostatics. PET-MAD's energies favour large dipoles more than r²SCAN's do, so it probably exaggerates differences between layers. The slab's free faces can set its gap. The melt's height is fixed by an assumed volume for each oxide, which the added thickness mostly repeats.", "note": "This is one small glass. Its step scatters from glass to glass by 0.6 to 1.2 V, depending on the layer, so only the mean of many is a prediction. A state's shares are as the DFT code divides it among the atoms, and another division would give other shares.", "zero_of_the_shifts": "The blank only adds HfO₂ to HfO₂, which should shift nothing, yet its vacuum step lies 0.26 ± 0.05 V from that of the stack with no layer, for an unknown cause. So the zero of these shifts is unsure by about that much, and those from the blank were mostly more negative than the measured ones.", "threshold_shift_of_all_cells_V": {"mean": -1.208, "standard_error": 0.083, "cells": 128, "mean_from_the_stack_with_no_layer": -0.944}, "r2SCAN": {"vacuum_step_hafnia_less_silica_eV": -1.112, "slab_gap_eV": 3.96, "highest_filled_state_shares": {"Si": 0.03, "O": 0.93, "Hf": 0.0, "Ba": 0.03, "Po": 0.01}, "lowest_empty_state_shares": {"Si": 0.0, "O": 0.4, "Hf": 0.6, "Ba": 0.0, "Po": 0.0}, "threshold_shift_V": -0.281, "largest_force_left_eV_per_angstrom": 0.105, "dopants": {"Ba": {"effective_coordination_number": 5.27, "oxygen_bond_angstrom": 2.712, "share_of_its_oxygens_on_Si": 0.8, "share_of_its_oxygens_on_Hf": 0.28}, "Po": {"effective_coordination_number": 3.41, "oxygen_bond_angstrom": 2.046, "share_of_its_oxygens_on_Si": 0.62, "share_of_its_oxygens_on_Hf": 0.25}}, "Si_O_Si_bridges": 39, "oxygens_on_one_Si": 18, "O_O_bonds": 0}, "structure_from_the_learned_potentials": {"cell_angstrom": [10.5, 10.5, 30.0], "elements": "Si O O O O O O O O O Si Si O Si O O O O O Si O O Si Si Si O O Si O O O O O Si Si Si Si O O O Si O Si O O Si O Si O O O O O O O Si Si O O Si O Si Si O O Si O O O O O Si Hf Hf O Hf Hf O O O Hf O Hf O O O O O O O O O O O Hf Hf O O O O O O O O O O O Hf O O O Hf O Hf Hf O Hf O O Hf O Hf Hf O O Hf O O Hf O O Hf Hf O Hf O O O Hf O Hf O O Hf Ba Ba O Ba Po Ba Po Ba O O O O O O O O Ba O", "tags": "010010000000111110100001100110100011110101010110101010110010011000011110111212122212222222211122112221121221121212111212122211122111212111121221111111111111111111", "positions_angstrom": [[1.001, 0.464, 6.397], [5.12, 4.512, 14.907], [0.733, 9.462, 5.77], [10.414, 1.648, 6.056], [2.631, 7.287, 10.542], [9.079, 9.995, 8.734], [3.467, 5.588, 7.609], [7.79, 6.24, 5.409], [2.524, 7.428, 5.784], [0.857, 7.606, 7.722], [3.625, 1.691, 6.861], [9.263, 5.832, 5.992], [0.268, 0.842, 13.035], [1.838, 8.632, 11.156], [4.113, 0.916, 13.226], [10.323, 7.191, 16.743], [5.383, 7.927, 12.313], [1.061, 4.887, 7.959], [3.245, 6.279, 14.459], [0.24, 6.236, 8.352], [2.949, 3.075, 7.347], [9.174, 3.035, 8.089], [0.988, 7.881, 6.12], [8.426, 3.37, 11.409], [0.521, 1.767, 11.736], [4.939, 6.402, 5.461], [7.831, 2.153, 6.031], [4.368, 5.807, 15.534], [0.384, 6.167, 9.983], [4.55, 7.909, 7.541], [4.478, 1.306, 10.577], [6.599, 3.22, 8.089], [0.977, 0.293, 8.003], [2.572, 4.368, 8.222], [1.082, 3.147, 17.34], [0.089, 10.353, 9.282], [1.893, 5.797, 10.694], [7.297, 9.006, 10.607], [10.41, 6.859, 5.399], [4.786, 9.334, 9.945], [3.802, 6.824, 6.576], [5.205, 6.831, 18.857], [9.294, 2.764, 6.465], [7.882, 2.264, 10.292], [5.089, 1.95, 6.193], [5.728, 8.341, 10.843], [2.726, 4.606, 9.828], [7.906, 3.385, 9.066], [2.138, 2.019, 11.647], [3.947, 0.714, 8.094], [2.772, 9.937, 11.467], [9.305, 6.053, 7.616], [0.05, 1.028, 10.369], [6.349, 5.993, 7.571], [10.022, 3.09, 11.795], [3.405, 0.944, 11.804], [7.565, 9.588, 9.065], [6.233, 4.165, 5.634], [1.856, 5.233, 12.146], [6.339, 5.727, 5.964], [6.504, 0.295, 8.839], [4.931, 0.342, 9.341], [9.712, 7.957, 15.45], [2.498, 0.951, 5.949], [7.126, 8.416, 8.046], [6.422, 2.822, 6.502], [9.533, 4.225, 5.739], [1.139, 8.189, 12.501], [5.771, 7.008, 9.861], [7.497, 3.6, 12.658], [0.682, 9.052, 10.045], [5.906, 7.376, 8.276], [1.651, 2.976, 20.486], [8.834, 3.31, 20.495], [3.285, 0.304, 17.038], [8.768, 7.113, 24.172], [5.214, 8.168, 20.489], [1.765, 8.367, 22.588], [3.529, 9.429, 20.907], [1.768, 0.392, 22.782], [3.517, 9.779, 23.071], [5.267, 8.367, 22.59], [6.972, 5.705, 19.213], [0.02, 5.963, 24.596], [3.517, 3.156, 24.543], [8.768, 5.64, 22.786], [0.018, 8.403, 24.544], [5.266, 3.117, 22.586], [7.013, 3.155, 24.542], [7.017, 8.406, 24.547], [3.519, 0.716, 24.596], [8.76, 4.704, 19.076], [3.493, 4.024, 20.806], [0.405, 1.664, 17.669], [3.518, 4.528, 23.071], [0.018, 9.778, 23.074], [2.187, 3.544, 18.552], [8.763, 10.066, 18.972], [0.018, 3.155, 24.541], [7.016, 0.716, 24.601], [1.768, 3.118, 22.586], [6.992, 7.067, 20.737], [0.135, 4.297, 20.967], [3.518, 5.965, 24.599], [1.703, 6.363, 18.928], [8.767, 8.367, 22.59], [5.269, 0.392, 22.782], [0.212, 0.265, 19.234], [8.156, 8.478, 15.612], [5.266, 5.642, 22.783], [10.296, 7.136, 20.303], [7.017, 9.778, 23.076], [3.707, 5.441, 16.983], [1.769, 7.112, 24.17], [5.428, 3.005, 20.458], [6.997, 4.349, 20.979], [6.797, 0.42, 18.856], [8.766, 0.391, 22.787], [6.943, 9.623, 20.919], [5.268, 1.863, 24.17], [6.618, 1.071, 17.076], [8.767, 1.864, 24.171], [5.267, 7.113, 24.172], [7.016, 5.966, 24.596], [2.095, 1.14, 19.903], [3.451, 10.446, 18.896], [4.836, 1.453, 19.384], [0.018, 0.716, 24.597], [1.769, 1.865, 24.17], [8.366, 7.323, 18.675], [0.001, 9.581, 20.954], [1.692, 7.934, 20.44], [7.016, 4.529, 23.071], [10.25, 1.902, 20.311], [0.018, 4.529, 23.071], [9.295, 1.641, 15.244], [7.287, 2.029, 20.009], [0.15, 4.454, 17.282], [8.641, 8.429, 20.409], [1.77, 5.643, 22.78], [10.206, 6.129, 18.398], [3.514, 8.406, 24.542], [8.767, 3.117, 22.588], [3.563, 5.525, 19.006], [3.329, 8.867, 14.185], [4.389, 2.643, 16.735], [7.036, 5.863, 17.109], [7.01, 1.704, 14.422], [6.692, 7.811, 16.906], [9.272, 7.425, 11.909], [0.565, 0.863, 15.155], [4.767, 5.202, 12.414], [3.49, 6.889, 20.622], [9.701, 6.931, 14.223], [5.221, 7.264, 15.555], [1.648, 9.262, 18.904], [5.308, 9.446, 18.857], [8.25, 4.577, 10.177], [0.154, 9.286, 15.218], [1.775, 2.928, 15.89], [0.973, 5.116, 14.541], [5.363, 4.261, 18.939]]}, "structure_after_r2SCAN": {"cell_angstrom": [10.5, 10.5, 30.0], "elements": "Si O O O O O O O O O Si Si O Si O O O O O Si O O Si Si Si O O Si O O O O O Si Si Si Si O O O Si O Si O O Si O Si O O O O O O O Si Si O O Si O Si Si O O Si O O O O O Si Hf Hf O Hf Hf O O O Hf O Hf O O O O O O O O O O O Hf Hf O O O O O O O O O O O Hf O O O Hf O Hf Hf O Hf O O Hf O Hf Hf O O Hf O O Hf O O Hf Hf O Hf O O O Hf O Hf O O Hf Ba Ba O Ba Po Ba Po Ba O O O O O O O O Ba O", "tags": "010010000000111110100001100110100011110101010110101010110010011000011110111212122212222222211122112221121221121212111212122211122111212111121221111111111111111111", "positions_angstrom": [[1.001, 0.464, 6.397], [4.55, 4.348, 14.812], [0.733, 9.462, 5.77], [10.414, 1.648, 6.056], [2.597, 7.3, 10.606], [9.079, 9.995, 8.734], [3.467, 5.588, 7.609], [7.79, 6.24, 5.409], [2.524, 7.428, 5.784], [0.857, 7.606, 7.722], [3.625, 1.691, 6.861], [9.263, 5.832, 5.992], [0.173, 0.752, 12.938], [1.825, 8.668, 11.198], [4.023, 1.045, 13.275], [9.63, 6.948, 16.659], [5.32, 7.963, 12.3], [1.061, 4.887, 7.959], [2.68, 6.184, 14.394], [0.24, 6.236, 8.352], [2.949, 3.075, 7.347], [9.174, 3.035, 8.089], [0.988, 7.881, 6.12], [8.381, 3.447, 11.408], [0.441, 1.763, 11.711], [4.939, 6.402, 5.461], [7.831, 2.153, 6.031], [3.741, 5.607, 15.457], [0.351, 6.213, 9.969], [4.55, 7.909, 7.541], [4.443, 1.3, 10.599], [6.599, 3.22, 8.089], [0.977, 0.293, 8.003], [2.572, 4.368, 8.222], [0.35, 2.841, 17.162], [0.08, 10.381, 9.278], [1.834, 5.814, 10.673], [7.264, 9.016, 10.598], [10.41, 6.859, 5.399], [4.757, 9.343, 9.93], [3.802, 6.824, 6.576], [4.485, 6.492, 18.712], [9.294, 2.764, 6.465], [7.836, 2.305, 10.325], [5.089, 1.95, 6.193], [5.694, 8.36, 10.836], [2.717, 4.649, 9.822], [7.906, 3.385, 9.066], [2.06, 2.013, 11.647], [3.947, 0.714, 8.094], [2.775, 9.948, 11.534], [9.305, 6.053, 7.616], [-0.004, 1.111, 10.294], [6.349, 5.993, 7.571], [9.958, 3.098, 11.842], [3.354, 0.978, 11.833], [7.565, 9.588, 9.065], [6.233, 4.165, 5.634], [1.721, 5.202, 12.09], [6.339, 5.727, 5.964], [6.504, 0.295, 8.839], [4.924, 0.353, 9.351], [9.117, 7.622, 15.279], [2.498, 0.951, 5.949], [7.126, 8.416, 8.046], [6.422, 2.822, 6.502], [9.533, 4.225, 5.739], [1.083, 8.248, 12.528], [5.75, 7.023, 9.859], [7.437, 3.806, 12.613], [0.696, 9.111, 10.069], [5.906, 7.376, 8.276], [0.89, 2.646, 20.31], [8.077, 2.97, 20.322], [2.601, -0.068, 16.813], [8.007, 6.787, 23.988], [4.481, 7.845, 20.306], [1.004, 8.041, 22.404], [2.774, 9.109, 20.699], [1.007, 0.067, 22.599], [2.756, 9.453, 22.888], [4.506, 8.041, 22.406], [6.22, 5.351, 19.052], [-0.741, 5.637, 24.412], [2.756, 2.83, 24.359], [8.006, 5.315, 22.602], [-0.744, 8.077, 24.361], [4.505, 2.791, 22.403], [6.252, 2.829, 24.358], [6.256, 8.08, 24.364], [2.758, 0.39, 24.412], [8.022, 4.36, 18.908], [2.736, 3.7, 20.627], [-0.34, 1.359, 17.472], [2.756, 4.202, 22.888], [-0.744, 9.452, 22.89], [1.439, 3.221, 18.382], [8.006, 9.722, 18.783], [-0.743, 2.829, 24.357], [6.255, 0.39, 24.417], [1.007, 2.792, 22.403], [6.265, 6.74, 20.564], [-0.62, 3.965, 20.778], [2.757, 5.64, 24.415], [0.974, 6.035, 18.772], [8.005, 8.041, 22.406], [4.508, 0.066, 22.598], [-0.541, -0.063, 19.037], [7.484, 7.882, 15.301], [4.505, 5.316, 22.599], [9.566, 6.82, 20.139], [6.256, 9.452, 22.892], [3.002, 5.136, 16.834], [1.008, 6.787, 23.986], [4.666, 2.669, 20.283], [6.234, 4.023, 20.792], [6.046, 0.107, 18.697], [8.005, 0.065, 22.603], [6.188, 9.294, 20.74], [4.507, 1.537, 23.986], [5.915, 0.834, 16.962], [8.006, 1.538, 23.988], [4.506, 6.787, 23.988], [6.255, 5.64, 24.412], [1.331, 0.813, 19.694], [2.708, 10.113, 18.704], [4.069, 1.12, 19.207], [-0.743, 0.39, 24.413], [1.007, 1.539, 23.986], [7.651, 6.979, 18.522], [-0.752, 9.278, 20.761], [0.962, 7.621, 20.257], [6.255, 4.203, 22.888], [9.489, 1.578, 20.099], [-0.743, 4.203, 22.887], [8.717, 1.452, 14.85], [6.516, 1.697, 19.87], [-0.579, 4.144, 17.078], [7.908, 8.108, 20.242], [1.009, 5.317, 22.596], [9.487, 5.788, 18.242], [2.752, 8.081, 24.358], [8.005, 2.791, 22.404], [2.831, 5.204, 18.857], [2.963, 8.846, 14.367], [3.677, 2.319, 16.536], [6.361, 5.513, 16.961], [6.438, 2.199, 14.375], [6.182, 7.487, 16.78], [9.236, 7.549, 11.83], [-0.082, 0.594, 15.03], [4.533, 5.42, 12.403], [2.751, 6.572, 20.459], [9.381, 6.638, 14.044], [4.616, 7.044, 15.548], [0.904, 8.941, 18.702], [4.568, 9.11, 18.658], [8.284, 4.602, 10.127], [-0.668, 9.065, 15.03], [1.097, 2.597, 15.739], [0.541, 4.78, 14.292], [4.617, 3.912, 18.758]]}, "run_times": ["melt and quench of 2 cells with the learned potential PET-MAD, 64 runs (162 atoms): 1,970 to 12,846 s each on 4 vCPUs (AMD EPYC, Intel Xeon).", "r²SCAN relaxation, 128 runs (162 atoms): 371 to 2,532 s each on 16 vCPUs (AMD EPYC, Intel Xeon).", "HSE06 single point, 4 runs (162 atoms): 584 to 1,464 s each on 16 vCPUs (AMD EPYC, Intel Xeon)."]}